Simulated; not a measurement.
{"material": "amorphous SiO₂/largely crystalline HfO₂ with an oxide layer of 50% Ba and 50% P", "family": "dipole layers between amorphous silica and largely crystalline hafnia", "design": {"dopant": "P", "codopant": "Ba", "share": 50}, "added_cations_1e14_per_cm2": {"Ba": 3.63, "P": 3.63}, "method": "Learned potentials made this structure. NEP89 quenched the two films, and PET-MAD relaxed them, and then, with every mass set to 25 u, melted the middle of the stack at 5000 K, held it at 3200 K for 4.5 ps, cooled it to 1400 K in 9 ps and then to 100 K, and relaxed it. r²SCAN at 500 eV (PAW, Γ point, dipole correction) then relaxed it for up to 12 steps, towards 0.12 eV/Å. Atoms tagged 0 stayed where the potentials put them, and those tagged 2 moved as one body. The undoped stacks' and crystalline oxides' values were calculated beforehand in the DFT code, with the same PAW files. A threshold shift is the vacuum step of a blank, which is the same stack with a layer of HfO₂, less this stack's. In trials with P alone, no chain of bonds joined the silica to the hafnia in 3 of 16 cells. The shift of such a cell is that of two separate faces with the oxide between them, and not of a bonded gate stack.", "check_against_measurements": "This method missed its check: for six elements, differences between mean shifts were 0.32 V off, where 0.25 was allowed and predicting no change gives 0.44. That supports a large change's direction, and not its size. The other quantities are unchecked. No measured shift was compared for Ba. No measured shift was compared for P.", "limits": "There is no silicon channel, gate metal or fixed charge, and the layer was put at the interface by hand. The potentials have no explicit long-range electrostatics. PET-MAD's energies favour large dipoles more than r²SCAN's do, so it probably exaggerates differences between layers. The slab's free faces can set its gap. The melt's height is fixed by an assumed volume for each oxide, which the added thickness mostly repeats.", "note": "This is one small glass. Its step scatters from glass to glass by 0.6 to 1.2 V, depending on the layer, so only the mean of many is a prediction. A state's shares are as the DFT code divides it among the atoms, and another division would give other shares.", "zero_of_the_shifts": "The blank only adds HfO₂ to HfO₂, which should shift nothing, yet its vacuum step lies 0.26 ± 0.05 V from that of the stack with no layer, for an unknown cause. So the zero of these shifts is unsure by about that much, and those from the blank were mostly more negative than the measured ones.", "threshold_shift_of_all_cells_V": {"mean": -0.84, "standard_error": 0.082, "cells": 128, "mean_from_the_stack_with_no_layer": -0.575}, "r2SCAN": {"vacuum_step_hafnia_less_silica_eV": -0.553, "slab_gap_eV": 4.125, "highest_filled_state_shares": {"O": 0.93, "Si": 0.0, "Hf": 0.07, "P": 0.0, "Ba": 0.0}, "lowest_empty_state_shares": {"O": 0.41, "Si": 0.0, "Hf": 0.57, "P": 0.0, "Ba": 0.01}, "threshold_shift_V": -1.124, "largest_force_left_eV_per_angstrom": 0.053, "dopants": {"Ba": {"effective_coordination_number": 6.57, "oxygen_bond_angstrom": 2.765, "share_of_its_oxygens_on_Si": 0.36, "share_of_its_oxygens_on_Hf": 0.52}, "P": {"effective_coordination_number": 3.94, "oxygen_bond_angstrom": 1.539, "share_of_its_oxygens_on_Si": 0.06, "share_of_its_oxygens_on_Hf": 0.69}}, "Si_O_Si_bridges": 47, "oxygens_on_one_Si": 3, "O_O_bonds": 0}, "structure_from_the_learned_potentials": {"cell_angstrom": [10.5, 10.5, 30.0], "elements": "O O O O Si O O Si Si Si O O Si O O O O Si Si O O O O O Si Si O Si O O O O O Si Si Si O Si Si Si Si O O O O O O Si O O O O O O O O O O Si Si Si O O Si O O Si O O O Si O O O Hf O O Hf O O O Hf O O Hf O Hf Hf O O O O Hf Hf Hf O O O Hf Hf O O O O O O O Hf Hf Hf Hf O O Hf Hf O O O O Hf O O Hf Hf O Hf O Hf O O O Hf O O O O O O Hf O O O O O P O O O O P Ba O Ba O O Ba O P O O O O Ba O P O", "tags": "0100101111100111011011101001101010000000011100100110101000010000011011102121121212222122211211122112222222111111122211111211211212121212222212111111111111111111111111", "positions_angstrom": [[6.782, 2.084, 7.441], [9.703, 8.217, 10.495], [2.41, 1.189, 8.238], [6.141, 0.869, 5.201], [1.326, 6.117, 12.031], [6.708, 7.78, 6.47], [5.416, 7.195, 12.243], [0.134, 2.046, 10.811], [10.195, 5.026, 9.709], [6.666, 8.344, 12.232], [2.791, 3.016, 12.286], [4.824, 8.987, 5.322], [7.979, 6.825, 6.888], [5.136, 2.009, 11.914], [4.643, 6.103, 9.914], [0.919, 5.728, 10.537], [10.348, 5.186, 8.123], [2.503, 0.384, 9.649], [8.453, 7.371, 9.846], [9.706, 1.882, 7.844], [1.51, 1.277, 10.538], [8.301, 8.288, 12.705], [8.815, 5.774, 10.141], [5.014, 4.557, 7.638], [5.316, 0.617, 11.05], [10.426, 5.354, 6.508], [1.465, 5.712, 6.056], [1.44, 3.251, 13.124], [2.1, 9.36, 9.297], [2.702, 5.34, 8.334], [10.331, 3.464, 10.112], [10.083, 3.88, 5.951], [0.24, 2.388, 12.43], [9.359, 0.531, 8.678], [7.016, 2.098, 5.828], [4.957, 0.007, 5.929], [5.346, 5.989, 5.38], [6.513, 0.741, 8.298], [1.21, 9.049, 7.962], [5.143, 7.518, 5.989], [9.977, 2.309, 6.297], [7.1, 7.862, 10.581], [10.346, 9.87, 12.634], [1.166, 4.864, 13.097], [9.336, 6.486, 6.012], [7.905, 10.429, 8.317], [3.866, 0.209, 10.491], [2.366, 6.455, 7.206], [0.948, 1.643, 5.962], [6.133, 9.952, 11.817], [6.173, 1.143, 9.795], [7.331, 5.355, 7.077], [0.365, 7.258, 12.684], [8.602, 1.874, 5.488], [4.007, 3.589, 9.956], [1.222, 7.476, 7.752], [6.362, 3.542, 5.428], [3.753, 7.246, 6.852], [2.174, 0.802, 6.642], [4.442, 6.188, 11.512], [5.979, 4.816, 6.358], [10.334, 9.829, 8.237], [5.356, 10.391, 7.527], [4.13, 4.898, 8.954], [1.809, 9.721, 6.614], [2.912, 6.529, 12.014], [4.202, 3.293, 11.558], [3.577, 0.885, 5.822], [9.456, 1.029, 10.263], [4.766, 4.702, 12.174], [9.839, 8.485, 12.109], [8.545, 7.534, 8.207], [7.62, 5.665, 22.972], [9.15, 7.031, 21.174], [2.368, 6.784, 23.269], [2.633, 7.139, 20.999], [1.957, 10.136, 17.386], [9.37, 1.532, 23.27], [5.045, 9.971, 17.57], [7.618, 8.191, 22.78], [7.204, 4.434, 18.982], [4.118, 4.2, 24.369], [4.11, 2.944, 22.786], [5.869, 8.156, 24.732], [2.368, 1.535, 23.27], [5.717, 4.449, 20.99], [5.87, 6.782, 23.264], [4.118, 9.449, 24.367], [2.371, 5.35, 24.799], [5.898, 0.673, 14.945], [2.443, 4.477, 21.117], [0.615, 8.19, 22.783], [7.821, 8.286, 20.711], [5.618, 0.708, 19.1], [5.737, 9.319, 15.644], [5.872, 5.348, 24.792], [0.617, 2.941, 22.788], [3.266, 9.876, 19.616], [5.948, 2.372, 15.858], [5.87, 1.533, 23.269], [9.369, 2.905, 24.74], [2.366, 8.157, 24.738], [5.869, 0.097, 24.795], [2.37, 0.099, 24.796], [4.118, 0.418, 22.977], [7.618, 2.94, 22.785], [5.769, 1.873, 20.967], [2.162, 1.008, 18.765], [7.411, 3.313, 20.652], [2.406, 5.93, 19.396], [4.259, 8.468, 20.716], [9.281, 3.922, 20.642], [8.081, 2.425, 15.44], [0.618, 9.446, 24.367], [7.619, 9.445, 24.366], [9.37, 0.095, 24.797], [3.976, 1.922, 19.029], [1.954, 7.154, 17.825], [6.002, 9.616, 20.358], [3.262, 8.699, 17.66], [5.937, 7.09, 21.082], [7.62, 0.416, 22.978], [5.803, 5.801, 19.389], [4.037, 3.275, 20.646], [9.368, 8.154, 24.735], [0.718, 3.473, 20.772], [6.595, 4.193, 14.939], [7.62, 4.199, 24.365], [6.294, 1.948, 17.655], [9.368, 5.348, 24.794], [3.977, 3.073, 15.692], [0.62, 4.197, 24.372], [2.118, 1.905, 20.778], [5.868, 2.908, 24.737], [6.267, 8.587, 13.916], [0.62, 0.414, 22.977], [0.621, 5.663, 22.978], [2.368, 2.908, 24.742], [9.371, 6.782, 23.265], [4.11, 8.193, 22.783], [4.051, 4.765, 19.068], [4.118, 5.667, 22.978], [9.142, 4.681, 15.059], [4.33, 7.39, 18.995], [8.075, 3.745, 14.53], [9.054, 9.811, 19.935], [1.953, 2.463, 17.141], [8.829, 6.53, 17.101], [6.242, 6.261, 17.122], [2.455, 3.28, 15.961], [8.35, 0.732, 13.209], [7.331, 7.395, 18.907], [0.364, 6.71, 15.592], [7.346, 8.49, 16.61], [8.134, 3.366, 13.087], [4.693, 5.921, 14.905], [7.971, 1.523, 19.432], [7.482, 7.151, 17.362], [10.479, 1.255, 18.967], [1.659, 2.742, 14.669], [0.939, 4.574, 19.071], [4.029, 8.267, 15.831], [9.315, 3.822, 17.672], [9.624, 1.44, 21.216], [9.288, 0.813, 19.873], [2.189, 4.77, 16.023]]}, "structure_after_r2SCAN": {"cell_angstrom": [10.5, 10.5, 30.0], "elements": "O O O O Si O O Si Si Si O O Si O O O O Si Si O O O O O Si Si O Si O O O O O Si Si Si O Si Si Si Si O O O O O O Si O O O O O O O O O O Si Si Si O O Si O O Si O O O Si O O O Hf O O Hf O O O Hf O O Hf O Hf Hf O O O O Hf Hf Hf O O O Hf Hf O O O O O O O Hf Hf Hf Hf O O Hf Hf O O O O Hf O O Hf Hf O Hf O Hf O O O Hf O O O O O O Hf O O O O O P O O O O P Ba O Ba O O Ba O P O O O O Ba O P O", "tags": "0100101111100111011011101001101010000000011100100110101000010000011011102121121212222122211211122112222222111111122211111211211212121212222212111111111111111111111111", "positions_angstrom": [[6.782, 2.084, 7.441], [9.658, 8.307, 10.474], [2.41, 1.189, 8.238], [6.141, 0.869, 5.201], [1.312, 6.235, 11.932], [6.708, 7.78, 6.47], [5.402, 7.256, 12.21], [0.109, 2.085, 10.788], [10.174, 5.078, 9.706], [6.648, 8.421, 12.223], [2.751, 3.038, 12.246], [4.824, 8.987, 5.322], [7.979, 6.825, 6.888], [5.128, 2.076, 11.902], [4.657, 6.122, 9.879], [0.9, 5.861, 10.438], [10.348, 5.186, 8.123], [2.487, 0.398, 9.655], [8.43, 7.416, 9.847], [9.706, 1.882, 7.844], [1.47, 1.29, 10.514], [8.274, 8.299, 12.698], [8.796, 5.822, 10.146], [5.014, 4.557, 7.638], [5.301, 0.682, 11.039], [10.426, 5.354, 6.508], [1.465, 5.712, 6.056], [1.386, 3.36, 13.034], [2.102, 9.368, 9.295], [2.702, 5.34, 8.334], [10.338, 3.522, 10.116], [10.083, 3.88, 5.951], [0.204, 2.428, 12.402], [9.359, 0.531, 8.678], [7.016, 2.098, 5.828], [4.957, 0.007, 5.929], [5.346, 5.989, 5.38], [6.513, 0.741, 8.298], [1.21, 9.049, 7.962], [5.143, 7.518, 5.989], [9.977, 2.309, 6.297], [7.076, 7.924, 10.56], [10.264, 9.963, 12.629], [1.11, 4.951, 12.917], [9.336, 6.486, 6.012], [7.905, 10.429, 8.317], [3.845, 0.261, 10.505], [2.366, 6.455, 7.206], [0.948, 1.643, 5.962], [6.144, 10.024, 11.771], [6.143, 1.194, 9.77], [7.331, 5.355, 7.077], [0.382, 7.386, 12.606], [8.602, 1.874, 5.488], [3.995, 3.598, 9.942], [1.222, 7.476, 7.752], [6.362, 3.542, 5.428], [3.753, 7.246, 6.852], [2.174, 0.802, 6.642], [4.432, 6.246, 11.473], [5.979, 4.816, 6.358], [10.334, 9.829, 8.237], [5.356, 10.391, 7.527], [4.13, 4.898, 8.954], [1.809, 9.721, 6.614], [2.9, 6.637, 11.931], [4.17, 3.344, 11.552], [3.577, 0.885, 5.822], [9.429, 1.07, 10.247], [4.701, 4.765, 12.155], [9.789, 8.573, 12.087], [8.545, 7.534, 8.207], [7.43, 6.351, 22.744], [8.982, 7.682, 20.954], [2.178, 7.47, 23.041], [2.446, 7.783, 20.767], [1.863, 10.773, 17.126], [9.18, 2.218, 23.042], [4.958, 10.478, 17.37], [7.428, 8.877, 22.552], [6.992, 5.021, 18.738], [3.928, 4.886, 24.141], [3.92, 3.63, 22.558], [5.679, 8.843, 24.504], [2.178, 2.221, 23.042], [5.534, 5.097, 20.777], [5.68, 7.469, 23.036], [3.928, 10.136, 24.139], [2.181, 6.036, 24.571], [5.888, 0.977, 14.719], [2.266, 5.126, 20.875], [0.425, 8.876, 22.555], [7.642, 8.91, 20.49], [5.488, 1.31, 18.875], [5.667, 9.686, 15.512], [5.682, 6.035, 24.564], [0.427, 3.627, 22.56], [3.075, 10.457, 19.396], [5.864, 2.736, 15.558], [5.68, 2.219, 23.041], [9.179, 3.591, 24.512], [2.176, 8.843, 24.51], [5.679, 0.783, 24.567], [2.18, 0.785, 24.568], [3.928, 1.104, 22.749], [7.428, 3.627, 22.557], [5.606, 2.52, 20.735], [2.003, 1.575, 18.578], [7.229, 3.954, 20.437], [2.234, 6.548, 19.177], [4.083, 9.074, 20.486], [9.094, 4.57, 20.408], [8.015, 2.782, 15.23], [0.428, 10.132, 24.14], [7.429, 10.131, 24.138], [9.18, 0.782, 24.569], [3.836, 2.477, 18.835], [1.795, 7.751, 17.579], [5.826, 10.238, 20.133], [3.11, 9.288, 17.419], [5.762, 7.726, 20.855], [7.43, 1.102, 22.75], [5.621, 6.408, 19.175], [3.856, 3.896, 20.406], [9.178, 8.84, 24.507], [0.534, 4.134, 20.544], [6.531, 4.548, 14.671], [7.43, 4.885, 24.137], [6.15, 2.505, 17.383], [9.178, 6.034, 24.566], [3.889, 3.405, 15.499], [0.43, 4.884, 24.144], [1.94, 2.564, 20.556], [5.678, 3.594, 24.509], [6.204, 8.721, 13.878], [0.43, 1.1, 22.749], [0.431, 6.349, 22.751], [2.178, 3.594, 24.514], [9.181, 7.468, 23.038], [3.92, 8.879, 22.555], [3.875, 5.357, 18.833], [3.928, 6.353, 22.75], [9.059, 5.044, 14.818], [4.154, 7.971, 18.773], [8.017, 4.081, 14.29], [8.855, 10.447, 19.738], [1.867, 3.074, 17.059], [8.712, 6.991, 16.916], [6.126, 6.929, 16.853], [2.392, 3.704, 15.784], [8.314, 0.947, 13.188], [7.213, 7.938, 18.707], [0.284, 7.104, 15.437], [7.396, 9.085, 16.468], [8.105, 3.627, 12.869], [4.616, 6.349, 14.791], [7.802, 2.153, 19.199], [7.42, 7.714, 17.172], [10.302, 1.829, 18.726], [1.559, 3.0, 14.614], [0.743, 5.223, 18.825], [3.888, 8.766, 15.636], [9.098, 4.307, 17.462], [9.457, 2.096, 20.976], [9.114, 1.439, 19.65], [2.182, 5.201, 15.69]]}, "run_times": ["melt and quench of 2 cells with the learned potential PET-MAD, 64 runs (166 atoms): 2,567 to 7,205 s each on 4 vCPUs (AMD EPYC, Intel Xeon).", "r²SCAN relaxation, 128 runs (166 atoms): 124 to 1,775 s each on 16 vCPUs (AMD EPYC, Intel Xeon).", "HSE06 single point, 4 runs (166 atoms): 391 to 830 s each on 16 vCPUs (AMD EPYC)."]}